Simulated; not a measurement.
{"formula": "MgIrAuZn", "space_group": "Pmmm", "property": "electric field gradients and quadrupole couplings", "method": {"name": "r²SCAN", "program": "dft", "known_error": "These runs use's own PAW data, which differ from the ground state's."}, "notes": ["The gradients are for atoms at rest. Vzz is the tensor's principal value of largest size. A coupling is the size of eQVzz/h, for the isotope's tabulated quadrupole moment Q (Stone, IAEA, INDC(NDS)-0833, 2021).", "Spin–orbit coupling is left out, which can move the gradients at and beside Ir and Au. In our tests it moved some heavy elements' by next to nothing, and Bi's in Bi₂Se₃ by over half."], "caution": "Some of these results are doubtful; see the notes after them.", "values": {"sites": {"Mg": {"Vzz_1e21_V_per_m2": 1.51, "asymmetry": 0.13, "isotope": "25Mg", "quadrupole_coupling_size_MHz": 7.27, "highest_NQR_line_MHz": 2.18}, "Ir": {"Vzz_1e21_V_per_m2": 9.9, "asymmetry": 0.5, "isotope": "191Ir", "quadrupole_coupling_size_MHz": 195, "highest_NQR_line_MHz": 102}, "Au": {"Vzz_1e21_V_per_m2": 34.3, "asymmetry": 0.07, "Vzz_axis": "along a", "isotope": "197Au", "quadrupole_coupling_size_MHz": 453, "highest_NQR_line_MHz": 227}, "Zn": {"Vzz_1e21_V_per_m2": 4.62, "asymmetry": 0.36, "isotope": "67Zn", "quadrupole_coupling_size_MHz": 13.6, "highest_NQR_line_MHz": 3.99}}}, "structure": {"cell": {"a": 3.558, "b": 4.063, "c": 4.148}, "sites": [["Mg", "1a", 0, 0, 0], ["Ir", "1d", 0.5, 0, 0.5], ["Au", "1f", 0.5, 0.5, 0], ["Zn", "1g", 0, 0.5, 0.5]], "relaxed_in": "r²SCAN", "starting_structure": "a calculated one from the Alexandria database"}, "ground_state": {"method": "r²SCAN", "program": "dft", "energy_above_hull_meV_per_atom": 49, "magnetic_order": "none"}, "notes_on_the_results": {"notes": ["By Löwdin's projections in the DFT code, Au's d orbitals hold 9.74 electrons, and dxy + dx²−y² − (dxz + dyz)/2 − dz² is −0.05, with z along the axis of Vzz. These counts move charge from anions to cations, so they compare only between sites with like neighbours, and to about 0.03 electron. A positive imbalance makes Vzz more positive, but uneven p orbitals, which aren't counted, often outweigh it.", "The gradient at Au is less sure than the known error says. Those of linear gold(I) were 11 to 38% too small, and those of square-planar gold(III) up to 1.9 mm/s off, most of all where the measured one is near zero.", "The gradient at Ir is less sure than the known error says.", "At Mg, Ir and Zn, a coarser mesh of k-points may change the gradient by up to a quarter, or by 0.04 × 10²¹ V/m² where it is small."]}, "run_times": {"this_property": ["r²SCAN single point with electric field gradients (4 atoms, 16,560 k-points): 5.5 min on 4 vCPUs (Intel Xeon).", "r²SCAN single point with electric field gradients on a coarser k-mesh as a check (4 atoms, 6,272 k-points): 27 s on 4 vCPUs (Intel Xeon).", "r²SCAN single point (4 atoms, 3,432 k-points): 39 s on 4 vCPUs (AMD EPYC).", "Together these used 26 vCPU-minutes."]}}